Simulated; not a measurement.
{"formula": "TaV2", "space_group": "Fd-3m", "property": "the bulk modulus, at the volume where the RPA's energy is least", "method": {"name": "the RPA on the bulk modulus, starting from the crystal as relaxed in r²SCAN", "program": "VASP 6.6.1; our DFT code", "by_quantity": ["bulk modulus: RPA"], "in_general": "Exact exchange plus correlation in the random-phase approximation (RPA), on r²SCAN's orbitals (usually PBEsol's with Na), at five volumes, without vibrations. The ground state's method gives the curve's shape. Against measurements listed by Goldzak et al. (2022) and Levämäki et al. (2014), it missed on average by 2% for seven simple insulators, 4% for ten nonmagnetic transition metals and 7% for five soft metals. r²SCAN missed by 3, 8 and 6%. VASP gives the exchange and correlation energies, or our DFT code for a soft metal, and the other repeats them only in a separate check. Our own scripts choose the cells, combine and extrapolate the runs, and fit the curve.", "caveats": ["VASP freezes the 4f shell of Ta, which can tilt the RPA's energy with the volume. In our tests at two volumes 15% apart, VASP favoured the smaller more than a second program, our DFT code, did, by 25 meV per atom in HfO₂, 11 in KTaO₃ and 15 in WO₃.", "The error allows for that.", "The error is judged from the energies' scatter and their changes with the settings, and from the error of the volume, on which a modulus depends steeply. It leaves out the RPA's own error."]}, "notes": ["VASP calculated the energy by the RPA, with exact exchange, on r²SCAN's orbitals, at 12.21, 13.49, 14.91, 16.48 and 18.21 Å³ per atom.", "VASP freezes the 4f shell of Ta, which can tilt the RPA's energy with the volume. In our tests at two volumes 15% apart, VASP favoured the smaller more than a second program, our DFT code, did, by 25 meV per atom in HfO₂, 11 in KTaO₃ and 15 in WO₃. The error allows for that.", "The error is judged from the energies' scatter and their changes with the settings, and from the error of the volume, on which a modulus depends steeply. It leaves out the RPA's own error. The calculations went as far as 64 k-points, with reduced cutoffs on the finest mesh."], "values": {"bulk_modulus_by_the_RPA_in_GPa": 193}, "structure": {"origin_choice": 2, "cell": {"a": 7.099}, "sites": [["Ta", "8a", 0.125, 0.125, 0.125], ["V", "16d", 0.5, 0.5, 0.5]], "relaxed_in": "r²SCAN", "starting_structure": "a measured one from the Crystallography Open Database"}, "notes_on_the_results": {"notes": ["Bulk modulus by the RPA: 193 ± 14 GPa, at zero pressure and without vibrations. That is at 15.18 Å³ per atom, where its energy is least.", "From the same cells r²SCAN gives 207 GPa, at its own 14.91 Å³ per atom, and 193 at the RPA's volume. The two methods' own moduli differ by no more than the error, so this doesn't settle which is the larger.", "At those volumes the RPA's energy lies 497, 135, 0, 61 and 266 meV per atom above the lowest of them, and r²SCAN's figures are 438, 103, 0, 90 and 338.", "r²SCAN's curve is scaled and tilted to fit the RPA's energies, which scatter about it by 3.3 meV per atom. The symmetry is kept, so nothing here tests whether the crystal is stable."], "on_the_method": {"uncertainty_of_the_calculation": {"bulk modulus": "13 GPa"}}}, "run_times": {"this_calculation": ["Our DFT code, r²SCAN relaxation in a fixed cell, 5 runs (6 atoms, 1,024 k-points, 1 step): 5 to 7 s each on 4 vCPUs (Intel Xeon), summing to 28 s."]}}